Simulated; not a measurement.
{"formula": "Ba2NpTaO6", "space_group": "C2/m", "property": "relaxed structure and formation energy", "method": {"name": "r²SCAN+U (U = 1 eV on Np)", "program": "dft", "known_error": "On 18 oxides and halides of Np and Pu in our tests, each left out of the fit of its elements' energies, it missed measured formation enthalpies by 0.04 eV per atom on average, but, partly against estimated enthalpies, it put some halides 0.05 to 0.27 too low."}, "notes": ["The values with spin–orbit coupling rest on a further run, with no atom moved and the spins started along c. All the others leave it out.", "The hull is built from a list of measured and predicted phases of these elements, in the same method. Most of those were relaxed by a learned potential and then loosely by DFT, which in a few left the potential's cell as it was.", "The energies of the metals with a U, and of O₂, F₂ and Cl₂, each have a shift that is fitted to measured formation enthalpies.", "A label such as O1 counts that element's sites, in the structure's order.", "The formation energy is relative to bcc Ba, Np's fitted energy, bcc Ta and O₂'s fitted energy.", "Our list of phases has no other structure of this formula, so none was compared.", "The moments on neptunium are the spins alone, without the orbital moment, which opposes the spin and is usually as large or larger. The real moments on neptunium, and their order, may be quite different, or they may vanish.", "Neptunium has no stable isotope, so this crystal is radioactive.", "Its gap is called direct or indirect in the zone of the magnetic cell, which is twice as large as the crystal's primitive cell and folds its bands.", "The formation energy isn't corrected for spin–orbit coupling.", "In our tests on NpO₂ and PuO₂, the gap in r²SCAN+U was 0.9 to 1.4 eV too narrow (against the measured gaps in McCleskey et al., J. Appl. Phys. 113, 013515, 2013).", "With spin–orbit coupling a gap in r²SCAN+U is usually too narrow, so it needn't be nearer the real one than the gap without.", "r²SCAN+U can choose the wrong magnetic order, or give one to a crystal that really has none."], "caution": "Some of these results are doubtful; see the notes after them.", "structure": {"cell": {"a": 10.477, "b": 6.046, "c": 6.127, "beta": 124.98}, "sites": [["Ba", "4i", 0.2471, 0, 0.7392], ["Np", "2a", 0, 0, 0], ["Ta", "2d", 0, 0.5, 0.5], ["O", "4i", 0.2713, 0, 0.2084], ["O", "8j", 0.0358, 0.2668, 0.3086]], "relaxed_in": "r²SCAN+U (U = 1 eV on Np)", "before_relaxation": {"source": "a calculated one from the Open Quantum Materials Database", "space_group": "P-1", "cell": {"a": 6.058, "b": 6.077, "c": 6.094, "alpha": 60.17, "beta": 60.65, "gamma": 60.18}, "sites": [["Ba", "2i", 0.2466, 0.2492, 0.2561], ["Np", "1a", 0, 0, 0], ["Ta", "1h", 0.5, 0.5, 0.5], ["O", "2i", 0.2264, 0.312, 0.6987], ["O", "2i", 0.2457, 0.7723, 0.6895], ["O", "2i", 0.3357, 0.7327, 0.2058]]}}, "values": {"formation_energy_eV_per_atom": -3.373, "energy_above_hull_meV_per_atom": 0, "band_gap_eV": 1.07, "gap_is_direct": false, "least_direct_gap_eV": 1.12, "density_g_per_cm3": 8.24, "volume_Å3_per_atom": 15.9, "magnetic_order": "antiferromagnetic", "kind_of_order_is_decided_in_this_method": true, "net_moment_μB_per_formula_unit": 0.0, "band_gap_with_spin_orbit_eV": 0.81, "dimensions_of_bonding": 3, "is_polar": false, "nearest_neighbours_Å": {"Ta–O": 2.0, "Np–O": 2.35, "Ba–O": 2.74}, "neighbours": {"Ba": "12 O at 2.74 to 3.40 Å [distorted BaO₁₂ cuboctahedron]", "Np": "6 O (4 at 2.35 and 2 at 2.36 Å) [NpO₆ octahedron, angles 87 to 93°]", "Ta": "6 O (4 at 2.00 and 2 at 2.01 Å) [TaO₆ octahedron]", "O1": "1 Ta at 2.01 Å, 1 Np at 2.36 Å and 3 Ba (1 at 2.74 and 2 at 3.06 Å)", "O2": "1 Ta at 2.00 Å, 1 Np at 2.35 Å and 4 Ba (2 at 2.79 to 2.83 and 2 at 3.24 to 3.35 Å)"}, "shortest_distances_of_other_pairs_Å": {"Ba–Ta": 3.69, "Ba–Np": 3.71}, "lowest_mixture_of_other_formulas": [{"formula": "BaNpO3", "space_group": "Pnma", "share_of_atoms": 0.5, "formation_energy_eV_per_atom": -3.444, "structure_is_by_analogy": true}, {"formula": "Ba5Ta4O15", "space_group": "P-3m1", "share_of_atoms": 0.48, "formation_energy_eV_per_atom": -3.408, "structure_is_from": "the Materials Project"}, {"formula": "Ta", "space_group": "P-42_1m", "share_of_atoms": 0.02, "formation_energy_eV_per_atom": -0.01, "lies_below_the_elements_reference": true, "structure_is_from": "the Materials Project"}], "energy_above_that_mixture_meV_per_atom": -15}, "notes_on_the_results": {"notes": ["DFT reaches this structure both by itself and after a learned potential has taken the relaxation's first steps. No distortion of lower symmetry was looked for, except any that an order of spins or orbitals brings, so the crystal may be unstable against one.", "The crystal's relaxation began in space group P-1 with 10 atoms in the primitive cell, and ended within 0.03 Å of the higher symmetry of space group C2/m.", "Through its 12 O, Ba shares faces with 6 Ba, 4 Np and 4 Ta, and corners with 12 Ba. Through its 6 O, Np shares faces with 8 Ba, and corners with 6 Ta. Through its 6 O, Ta shares faces with 8 Ba, and corners with 6 Np.", "Occupations of the f shells' natural orbitals, out of 1 for each spin, with U = 1 eV on Np: Np, majority 0.99, 0.98, 0.97 × 2, 0.06, 0.05, 0.02 and minority 0.05 × 3, 0.02 × 3, 0.00. These 5f orbitals are found without spin–orbit coupling, which would mix them, so the real states are combinations of them.", "The electrons with a U may settle in several states, and this is the lowest that a search found in this cell."]}, "run_times": {"relaxation_and_ground_state": ["The learned potential PET-OMat, first guess at the structure, which DFT may not use (10 atoms): 6 s on 4 vCPUs (AMD EPYC).", "r²SCAN+U single point, 7 runs (spin-polarised): from 25 s to 2.5 min (both of those: 10 atoms, 4×4×4 k-mesh) on 4 vCPUs, summing to 7.7 min.", "r²SCAN+U single point, 10 runs (spin-polarised): from 14 s (20 atoms, 32 k-points, light settings) to 5.8 min (20 atoms, 108 k-points) on 16 vCPUs, summing to 23 min.", "r²SCAN+U search for the lowest filling of the orbitals, 3 runs (spin-polarised, light settings): from 17 s (10 atoms, 3×3×3 k-mesh) to 79 s (20 atoms, 12 k-points) on 4 vCPUs, summing to 2.2 min.", "r²SCAN+U relaxation, 5 runs (spin-polarised): from 33 s (10 atoms, 4×4×4 k-mesh, 5 steps) to 6.0 min (20 atoms, 32 k-points, 9 steps) on 16 vCPUs, summing to 18 min.", "r²SCAN+U single point with band energies, 4 runs (20 atoms, spin-polarised): from 11 s (24 k-points, bands at 11 k-points) to 2.2 min (108 k-points, bands at 144 k-points) on 16 vCPUs, summing to 5.3 min.", "r²SCAN+U+SOC single point with band energies, 2 runs (20 atoms, 24 k-points): 5.7 min (bands at 11 k-points) and 22 min (with a search for the band edges over many further k-points) on 16 vCPUs (AMD EPYC).", "Together these used 20 vCPU-hours."]}}